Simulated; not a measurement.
{"material": "amorphous LuTaO₄ on Ge", "family": "amorphous insulators on silicon, germanium and other cubic channels", "design": {"channel": "Ge", "host": "Lu", "guest": "Ta", "share": 0.5, "nitrogen": 0}, "what": "one cell of amorphous LuTaO₄", "formula": "Lu16Ta16O64", "method": "Quenched from the melt with the learned potential PET-MAD, which also gave the vibrations, and relaxed with its cell in r²SCAN (our DFT code). The gap with vibrations is from one snapshot, so its difference from the gap at rest is noisy. A gap is at Γ. It passes over one filled level for every 20 anions, and up to as many empty ones that are spread over fewer than ten atoms. The optical permittivity is from r²SCAN in VASP.", "check_against_measurements": {"summary": "This method failed its check, against internal photoemission from one group on 12 channels and photoemission from seven groups on silicon. Between channels, a change in the insulator's conduction edge over the channel's valence edge was 0.68 eV off (root mean square), where 0.5 was allowed and predicting no change gives 0.70. A change of insulator was 0.69 eV off for electrons, against 0.64, and 0.87 for holes, against 0.92. Without silica, both were about twice as far off as predicting no change. Against internal photoemission, the conduction edges of insulators other than silica lay 0.5 eV too low on silicon, on average, and 0.5 eV too high on germanium. Barriers for holes were 0.7 eV too high on average, and Al₂O₃'s and HfO₂'s on silicon 0.9 to 2.3 eV too high. Nine of the alloy channels weren't compared, SiGe among them. The channel's gap, which the barrier for electrons subtracts, is unchecked, as are the density, the permittivity and the bonds.", "properties": {}}, "caveats": ["By our own rule, a cell is partly crystallised if its cations' strongest Bragg peak is over half a perfect crystal's. Glassy ones have 0.15 to 0.4 of it, and some lie between.", "The hybrid's gaps of these glasses can miss those of real films by about 2 eV either way. Silica's is 9.9 eV against a measured 8.9 (Afanas'ev and Stesmans, 2000)."], "quench_ps": 14.1, "partly_crystallised": false, "density_g_cm3": 8.721, "optical_permittivity_zz": 3.95, "gap_ev": {"r2scan": 4.159, "hse06": 5.323, "dielectric_dependent_pbe0": 6.122, "dielectric_dependent_pbe0_with_vibrations": 5.979}, "cations": {"Lu": {"anions_around": 6.625, "median_bond_angstrom": 2.251}, "Ta": {"anions_around": 5.75, "median_bond_angstrom": 1.953}}, "largest_force_left_ev_angstrom": 0.045, "structure_from_learned_potential": {"lattice_angstrom": [[10.862, 0.0, 0.0], [0.0, 10.862, 0.0], [0.0, 0.0, 10.862]], "sites_fractional": [["O", 0.4787, 0.9326, 0.0876], ["O", 0.9835, 0.614, 0.8066], ["Lu", 0.8061, 0.0039, 0.4768], ["Lu", 0.114, 0.9231, 0.5068], ["O", 0.4861, 0.0049, 0.8365], ["O", 0.9681, 0.8747, 0.3793], ["O", 0.3206, 0.3533, 0.8691], ["O", 0.2775, 0.1388, 0.7353], ["Ta", 0.9023, 0.3176, 0.6457], ["Lu", 0.1994, 0.2411, 0.5635], ["O", 0.7053, 0.9573, 0.1328], ["Ta", 0.8098, 0.2538, 0.2785], ["O", 0.693, 0.568, 0.9774], ["Lu", 0.6765, 0.5358, 0.4243], ["O", 0.7714, 0.671, 0.7365], ["O", 0.7132, 0.654, 0.2331], ["Lu", 0.5913, 0.8325, 0.238], ["O", 0.4533, 0.8587, 0.3734], ["O", 0.2039, 0.3434, 0.3895], ["O", 0.8815, 0.3951, 0.8423], ["Ta", 0.3176, 0.5018, 0.7475], ["O", 0.9539, 0.8527, 0.8501], ["O", 0.3141, 0.3993, 0.6133], ["Ta", 0.5932, 0.2282, 0.5118], ["Ta", 0.1639, 0.1992, 0.8688], ["O", 0.1007, 0.0705, 0.149], ["Lu", 0.0251, 0.438, 0.3885], ["O", 0.8264, 0.2282, 0.1086], ["O", 0.2892, 0.1337, 0.97], ["O", 0.581, 0.6731, 0.5377], ["O", 0.7426, 0.8473, 0.3677], ["O", 0.0424, 0.0829, 0.8753], ["Lu", 0.6238, 0.8011, 0.6985], ["Ta", 0.8783, 0.7528, 0.3024], ["Ta", 0.2847, 0.4192, 0.0477], ["O", 0.4917, 0.6973, 0.1313], ["O", 0.663, 0.8258, 0.9], ["Lu", 0.2845, 0.9639, 0.0802], ["O", 0.2765, 0.8726, 0.8902], ["O", 0.6464, 0.2417, 0.3148], ["Ta", 0.0179, 0.4781, 0.9158], ["Ta", 0.9092, 0.6261, 0.6252], ["Lu", 0.8341, 0.7184, 0.9489], ["Ta", 0.1605, 0.189, 0.2639], ["O", 0.7562, 0.9418, 0.6735], ["O", 0.8529, 0.1824, 0.7501], ["O", 0.0088, 0.4868, 0.5923], ["O", 0.1742, 0.9091, 0.6919], ["O", 0.6197, 0.3326, 0.8432], ["O", 0.4512, 0.4632, 0.0462], ["O", 0.2922, 0.2992, 0.1741], ["O", 0.8323, 0.4164, 0.3461], ["O", 0.5363, 0.188, 0.6628], ["O", 0.0348, 0.6313, 0.3039], ["Ta", 0.3359, 0.9561, 0.7472], ["Lu", 0.662, 0.5026, 0.7846], ["O", 0.9998, 0.2741, 0.5135], ["O", 0.4322, 0.8349, 0.6697], ["Ta", 0.2041, 0.6786, 0.2754], ["O", 0.2566, 0.6462, 0.6719], ["O", 0.9672, 0.0202, 0.6088], ["O", 0.1133, 0.3348, 0.9885], ["O", 0.5907, 0.0482, 0.4511], ["O", 0.1957, 0.5441, 0.8926], ["O", 0.1428, 0.106, 0.4137], ["O", 0.8648, 0.09, 0.3084], ["O", 0.7808, 0.4505, 0.6236], ["O", 0.3185, 0.0017, 0.5426], ["O", 0.0163, 0.285, 0.2557], ["O", 0.2197, 0.5388, 0.1487], ["O", 0.4758, 0.5574, 0.7664], ["O", 0.5527, 0.3985, 0.499], ["O", 0.0147, 0.7552, 0.612], ["O", 0.4151, 0.2103, 0.438], ["O", 0.3259, 0.0601, 0.259], ["Lu", 0.3878, 0.7149, 0.5126], ["Ta", 0.8972, 0.9989, 0.7688], ["O", 0.0847, 0.2983, 0.7344], ["O", 0.216, 0.7807, 0.4173], ["O", 0.8978, 0.8091, 0.1356], ["Lu", 0.1321, 0.7525, 0.7944], ["O", 0.5595, 0.4724, 0.2673], ["Lu", 0.7643, 0.2374, 0.9236], ["Lu", 0.3963, 0.3965, 0.3604], ["Ta", 0.5862, 0.5635, 0.1211], ["Lu", 0.4679, 0.2105, 0.8459], ["O", 0.2155, 0.7979, 0.1594], ["O", 0.8009, 0.0359, 0.9283], ["O", 0.5938, 0.1512, 0.9882], ["O", 0.772, 0.2174, 0.5297], ["Lu", 0.899, 0.0195, 0.1189], ["O", 0.9498, 0.5602, 0.0398], ["O", 0.3357, 0.5874, 0.3623], ["Ta", 0.6105, 0.977, 0.985], ["Ta", 0.4156, 0.0288, 0.4061], ["O", 0.8476, 0.644, 0.4604]]}, "structure_after_r2scan": {"lattice_angstrom": [[10.798, 0.021, 0.04], [0.021, 11.245, -0.023], [0.04, -0.023, 10.536]], "sites_fractional": [["O", 0.4766, 0.9258, 0.0883], ["O", 0.9847, 0.6155, 0.8156], ["Lu", 0.8063, 0.0023, 0.473], ["Lu", 0.1165, 0.9308, 0.4949], ["O", 0.4822, 0.0076, 0.8383], ["O", 0.9656, 0.876, 0.3753], ["O", 0.3183, 0.3486, 0.8664], ["O", 0.2762, 0.1384, 0.7334], ["Ta", 0.9056, 0.3168, 0.6426], ["Lu", 0.2006, 0.2393, 0.5612], ["O", 0.7028, 0.9577, 0.1381], ["Ta", 0.8153, 0.254, 0.2832], ["O", 0.6849, 0.5765, 0.977], ["Lu", 0.6818, 0.5309, 0.428], ["O", 0.7701, 0.6655, 0.737], ["O", 0.7115, 0.6563, 0.2345], ["Lu", 0.5901, 0.8297, 0.2398], ["O", 0.4555, 0.8681, 0.3793], ["O", 0.2094, 0.3369, 0.3826], ["O", 0.8798, 0.3949, 0.8437], ["Ta", 0.3142, 0.4982, 0.7456], ["O", 0.9532, 0.856, 0.8485], ["O", 0.3141, 0.4022, 0.6012], ["Ta", 0.5985, 0.2301, 0.5107], ["Ta", 0.1612, 0.1988, 0.8724], ["O", 0.1013, 0.0654, 0.149], ["Lu", 0.0352, 0.4381, 0.376], ["O", 0.8297, 0.2262, 0.1081], ["O", 0.2863, 0.1302, 0.9721], ["O", 0.576, 0.6667, 0.5354], ["O", 0.7394, 0.8452, 0.3755], ["O", 0.0395, 0.0847, 0.8755], ["Lu", 0.6311, 0.7986, 0.6931], ["Ta", 0.8749, 0.7523, 0.3046], ["Ta", 0.2807, 0.4209, 0.0476], ["O", 0.4808, 0.6957, 0.1459], ["O", 0.6647, 0.8294, 0.8992], ["Lu", 0.2801, 0.9594, 0.0797], ["O", 0.2715, 0.8782, 0.8888], ["O", 0.6485, 0.2489, 0.3106], ["Ta", 0.0118, 0.4773, 0.9234], ["Ta", 0.915, 0.6219, 0.6264], ["Lu", 0.8311, 0.7161, 0.948], ["Ta", 0.1655, 0.1889, 0.2557], ["O", 0.757, 0.9425, 0.6727], ["O", 0.8541, 0.1832, 0.7446], ["O", 0.0151, 0.4876, 0.5874], ["O", 0.1794, 0.9007, 0.6804], ["O", 0.6136, 0.3376, 0.8601], ["O", 0.4435, 0.4741, 0.0478], ["O", 0.2918, 0.295, 0.1618], ["O", 0.8392, 0.4165, 0.3412], ["O", 0.5527, 0.1876, 0.6703], ["O", 0.0322, 0.6384, 0.307], ["Ta", 0.3362, 0.9599, 0.7426], ["Lu", 0.6594, 0.4969, 0.7859], ["O", 0.0039, 0.2805, 0.5043], ["O", 0.4375, 0.8385, 0.671], ["Ta", 0.2013, 0.6788, 0.2714], ["O", 0.2586, 0.6436, 0.6747], ["O", 0.9703, 0.0203, 0.6049], ["O", 0.1072, 0.3339, 0.988], ["O", 0.5985, 0.0545, 0.4456], ["O", 0.1949, 0.5345, 0.8982], ["O", 0.1473, 0.1093, 0.412], ["O", 0.867, 0.0915, 0.307], ["O", 0.7856, 0.4481, 0.622], ["O", 0.3253, 0.0089, 0.5436], ["O", 0.0216, 0.2819, 0.2487], ["O", 0.2043, 0.5277, 0.1603], ["O", 0.4714, 0.5482, 0.7689], ["O", 0.5619, 0.3957, 0.5127], ["O", 0.0163, 0.7492, 0.6111], ["O", 0.4206, 0.2123, 0.4417], ["O", 0.332, 0.0645, 0.2535], ["Lu", 0.3854, 0.7217, 0.5135], ["Ta", 0.8984, 0.9997, 0.7696], ["O", 0.0844, 0.2932, 0.7305], ["O", 0.2184, 0.7875, 0.4094], ["O", 0.8936, 0.8073, 0.1321], ["Lu", 0.1323, 0.7563, 0.7929], ["O", 0.5552, 0.4765, 0.2754], ["Lu", 0.7617, 0.2347, 0.9226], ["Lu", 0.3954, 0.4069, 0.3883], ["Ta", 0.5785, 0.5679, 0.1266], ["Lu", 0.4666, 0.2092, 0.8523], ["O", 0.2115, 0.7894, 0.1456], ["O", 0.7982, 0.0371, 0.9276], ["O", 0.5939, 0.146, 0.9919], ["O", 0.7797, 0.2209, 0.5172], ["Lu", 0.8975, 0.0154, 0.1195], ["O", 0.9391, 0.5539, 0.0511], ["O", 0.3253, 0.5878, 0.3712], ["Ta", 0.6087, 0.9772, 0.9853], ["Ta", 0.4234, 0.0356, 0.4028], ["O", 0.8448, 0.6449, 0.4618]]}, "run_times": ["r²SCAN and HSE06 on the channel's crystal in our DFT code (8 atoms): 44 s on 16 vCPUs (Intel Xeon).", "melt, quench and vibrations of the glass with PET-MAD, 6 runs (96 atoms): 1,146 to 2,656 s each on 4 vCPUs (AMD EPYC, Intel Xeon).", "r²SCAN relaxation of the glass in our DFT code, 6 runs (96 atoms): 163 to 670 s each on 16 vCPUs (AMD EPYC, Intel Xeon).", "levels of the glass in our DFT code, once with HSE06 and twice with dielectric-dependent PBE0, 6 runs (96 atoms): 315 to 1,113 s each on 16 vCPUs (AMD EPYC, Intel Xeon).", "melt and quench of the insulator on the channel with PET-MAD, 10 runs (224 atoms): 514 to 1,207 s each on 16 vCPUs (AMD EPYC, Intel Xeon).", "r²SCAN relaxation of the stack in our DFT code, 10 runs (224 atoms): 328 to 553 s each on 16 vCPUs (AMD EPYC, Intel Xeon)."]}